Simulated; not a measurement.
{"formula": "Sc6CoCu", "space_group": "I4/mmm", "property": "Bader charges", "method": {"name": "r²SCAN, with Bader's analysis of the density", "program": "our DFT code", "known_error": "In our tests on over 100 crystals, our DFT code's and VASP's mean charges of an element differed by 0.01 e in the median, and by about 0.3 e at most, in perchlorates, where our DFT code's match a calculation with all the electrons."}, "notes": ["Sites are numbered by element in the order of the structure's list, and are given only where an element's atoms differ by 0.05 e or more.", "A range is over the atoms of one site, which the magnetic order or its distortion makes unlike.", "A Bader charge is not an oxidation state: in a salt it's usually smaller, and in an alloy it also counts how the atoms share the space.", "Our own script averages the atoms' charges, and gives any maximum of the density on a bond between two like atoms of a non-metal or metalloid to those atoms.", "Electrons between the atoms, as in an electride, count as an atom's unless the density has a maximum there.", "The remaining notes are on the crystal's structure and ground state.", "r²SCAN puts the magnetic metals Cr, Fe and Co too low in energy beside many of their compounds, so one that has been made can seem unstable, most of all where that element is among its competing phases.", "r²SCAN can give a metal moments that are too large, or that the real one lacks, and can choose the wrong order."], "caution": "The crystal's structure or ground state is in some doubt; see the notes after the results.", "structure": {"cell": {"a": 4.56, "c": 16.11}, "sites": [["Sc", "4e", 0, 0, 0.2482], ["Sc", "8g", 0, 0.5, 0.0967], ["Co", "2a", 0, 0, 0], ["Cu", "2b", 0, 0, 0.5]], "relaxed_in": "r²SCAN", "starting_structure": "a calculated one from the Alexandria database"}, "values": {"mean_charges_e": {"Sc": 0.73, "Co": -2.2, "Cu": -1.97}, "charges_of_unlike_sites_e": {"Sc1": 0.01, "Sc2": {"from": 1.05, "to": 1.13}}, "mean_basin_volumes_Å3": {"Sc": 18.7, "Co": 27.6, "Cu": 25.8}, "electrons_outside_the_atoms_per_formula_unit": 0.22}, "ground_state": {"method": "r²SCAN", "program": "our DFT code", "energy_above_hull_meV_per_atom": 59, "magnetic_order": "antiferromagnetic"}, "notes_on_the_results": {"notes": ["The density has maxima away from the nuclei, whose 0.22 electrons per formula unit belong to no atom.", "The remaining notes are on the crystal's structure and ground state.", "In its magnetic order, a distortion strains the crystal by up to 0.2% and shifts atoms by up to 0.03 Å, which is averaged out in the structure that is given."]}, "run_times": {"this_property": ["Our DFT code, r²SCAN single point with Bader charges (32 atoms, 144 k-points, spin-polarised): 4.7 min on 16 vCPUs (Intel Xeon)."]}}